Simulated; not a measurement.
{"formula": "CrAs", "space_group": "P6_3/mmc", "property": "electric field gradients and quadrupole couplings", "method": {"name": "r²SCAN", "program": "dft", "known_error": "In our tests on 74 crystals, none a known magnet or with a U, 83 quadrupole couplings lay typically 10% from the measured ones, but small ones can be far off, and in four salts with nearly degenerate d orbitals Fe's Mössbauer splittings were mostly 1.6 to 3 times too large."}, "notes": ["The gradients are for atoms at rest. Vzz is the tensor's principal value of largest size. A coupling is the size of eQVzz/h, for the isotope's tabulated quadrupole moment Q (Stone, IAEA, INDC(NDS)-0833, 2021).", "The gradients are those of the magnetic state, whose order, uneven filling of the orbitals or slight distortion can give a site a gradient or an asymmetry that the structure's symmetry forbids. Where it makes a site's atoms differ, the largest is given. An NQR line leaves out the hyperfine field of that order, which would split it.", "The remaining notes are on the crystal's structure and ground state.", "r²SCAN can give a metal moments that are too large, or that the real one lacks, and can choose the wrong order.", "r²SCAN's large moments on Cr made several metals' volumes over 5% too large in our tests."], "caution": "Some of these results are doubtful; see the notes after them.", "structure": {"cell": {"a": 3.757, "c": 5.467}, "sites": [["Cr", "2a", 0, 0, 0], ["As", "2c", "1/3", "2/3", 0.25]], "relaxed_in": "r²SCAN", "starting_structure": "a calculated one from the Materials Project"}, "values": {"sites": {"Cr": {"Vzz_1e21_V_per_m2": -0.79, "asymmetry": 0.0, "isotope": "53Cr", "quadrupole_coupling_size_MHz": 2.85, "highest_NQR_line_MHz": 1.42}, "As": {"Vzz_1e21_V_per_m2": 3.22, "asymmetry": 0.0, "Vzz_axis": "along c", "isotope": "75As", "quadrupole_coupling_size_MHz": 24.2, "highest_NQR_line_MHz": 12.1}}}, "ground_state": {"method": "r²SCAN", "program": "dft", "energy_above_hull_meV_per_atom": 0, "magnetic_order": "antiferromagnetic"}, "notes_on_the_results": {"notes": ["By Löwdin's projections, As's p orbital along the axis of Vzz holds 1.27 electrons, and the two across it 1.30 each on average. These counts move charge from anions to cations, so they compare only between sites with like neighbours, and to about 0.03 electron. In our tests an imbalance of under 0.2 electron followed the gradient poorly.", "At Cr, a coarser mesh of k-points may change the gradient by up to a quarter, or by 0.04 × 10²¹ V/m² where it is small."]}, "run_times": {"this_property": ["r²SCAN single point with electric field gradients, 2 runs (4 atoms, spin-polarised): 35 s (7,260 k-points) and 81 s (18,900 k-points) on 16 vCPUs (AMD EPYC).", "r²SCAN single point (4 atoms, 3,600 k-points, spin-polarised): 21 s on 16 vCPUs (AMD EPYC).", "Together these used 37 vCPU-minutes."]}}